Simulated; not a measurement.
{"formula": "Sr2PdInO6", "space_group": "P2_1/c", "property": "magnetic moments under pressure", "method": {"name": "r²SCAN, from cells of slightly less and more volume with the shape and atoms relaxed, at 0 K", "program": "dft", "known_error": "In our tests of r²SCAN on three strongly magnetic metals, the net moment's fall with pressure was within 12% of the measured one in two of them, but three times too small in YFe₂, and in 29 crystals whose d ln m/d ln V was 1 or more, another meta-GGA found no magnetic order in half, and typically differed by a factor of two in the rest."}, "notes": ["The remaining notes are on the crystal's structure and ground state.", "Without a U, r²SCAN can turn an insulating oxide or halide with moments into a metal.", "r²SCAN can give a metal moments that are too large, or that the real one lacks, and can choose the wrong order."], "values": {"log_moment_slope_with_log_volume": 0.18, "hydrostatic_bulk_modulus_GPa": 147}, "structure": {"cell": {"a": 5.701, "b": 5.711, "c": 9.833, "beta": 125.1}, "sites": [["Sr", "4e", 0.2418, 0.0368, 0.7494], ["Pd", "2a", 0, 0, 0], ["In", "2d", 0.5, 0, 0.5], ["O", "4e", 0.1621, 0.2216, 0.4608], ["O", "4e", 0.2383, 0.7046, 0.461], ["O", "4e", 0.3146, 0.0142, 0.2405]], "relaxed_in": "r²SCAN", "starting_structure": "a calculated one from the Alexandria database"}, "ground_state": {"method": "r²SCAN", "program": "dft", "energy_above_hull_meV_per_atom": 64, "magnetic_order": "ferromagnetic"}, "notes_on_the_results": {"notes": ["With 2% less and more volume (steps of 0.02 in ln V), and the shape and atoms relaxed, in the same magnetic order, the pressure changes by +3.09 and −2.81 GPa, which is a bulk modulus of 147 GPa. Each 1% of volume changes a by 0.29%, b by 0.39% and c by 0.30%, and the angles too.", "The integral of the spin density's size, which is 0.11 μB per atom, changes by −0.36% when squeezed and by +0.36% when stretched, so d ln m/d ln V is 0.18. The net moment changes by −0.001 and 0.000 μB per formula unit."]}, "run_times": {"this_property": ["r²SCAN relaxation in a fixed cell, 7 runs (20 atoms, 350 k-points, spin-polarised): from 45 s (2 steps) to 86 s (4 steps) on 16 vCPUs (AMD EPYC), summing to 7.9 min."]}}